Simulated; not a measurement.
{"formula": "Eu", "space_group": "Cmme", "property": "relaxed structure and ground state", "method": {"name": "BEEF-vdW", "program": "VASP 6.6.1", "in_general": "The crystal is relaxed with density functional theory in VASP, a plane-wave PAW code, using BEEF-vdW, a nonlocal van der Waals functional that was trained on molecules, solids and surfaces, with spin. DFT starts from a learned potential's guess (PET-MAD or PET-OMat) where that lies near the starting structure, and from the starting structure too where the guess goes far. A few collinear magnetic orders are tried wherever a moment survives, and the relaxation keeps the starting symmetry unless such an order lowers it. All this is at 0 K, for perfectly ordered crystals, without zero-point energy, spin–orbit coupling or a Hubbard U. VASP gives the energies, forces and stresses, and our own optimiser moves the atoms and the cell, with the stress corrected for the finite cutoff."}, "notes": ["Eu's 4f electrons are in the valence. Functionals often place such levels poorly, and we haven't tested BEEF-vdW on them."], "caution": "Some of these results are doubtful; see the notes after them.", "structure": {"cell": {"a": 4.689, "b": 6.225, "c": 6.174}, "sites": [["Eu", "4g", 0, 0.25, 0.2404]], "relaxed_in": "BEEF-vdW", "starting_structure": "a measured one from the Crystallography Open Database", "before_relaxation": {"space_group": "Im-3m", "cell": {"a": 4.551}, "sites": [["Eu", "2a", 0, 0, 0]]}}, "values": {"volume_Å3_per_atom": 45.05, "density_g_per_cm3": 5.6, "formation_energy_eV_per_atom": 0.0, "band_gap_eV": 0.0, "magnetic_order": "antiferromagnetic", "net_spin_moment_μB_per_formula_unit": 0.0, "largest_atomic_spin_moment_μB": 7.25}, "measured": ["Measured at 5 K, in space group Im-3m: a = 4.551 Å (Wyckoff, Crystal Structures, volume 1, 1963; COD 9008534). The relaxed volume is 4.4% smaller. The relaxed crystal is less symmetric than the measured one: its cell's shape differs by strains of up to 4.5%, and its atoms are displaced by up to 0.06 Å. The measured crystal has half as many atoms in its primitive cell."], "notes_on_the_results": {"notes": ["Relaxed Eu: space group Cmme, 2 atoms in the primitive cell, 45.05 Å³ per atom, 5.60 g/cm³", "The crystal began in space group Im-3m with 1 atom in the primitive cell, and lost some of that symmetry.", "Neighbours: Eu has 12 Eu at 3.78 to 4.47 Å.", "Formation energy: 0.000 eV per atom, from distorted bcc Eu (space group Cmme, antiferromagnetic in BEEF-vdW).", "Magnetism: antiferromagnetic, with no net moment. Spins are parallel out to 3.90 Å, and opposed in all of the Eu–Eu pairs at 3.97 Å and in none at 4.30 Å. The spins form (001) layers 3.0 to 3.2 Å apart, two up and two down. In the usual cubic axes of the undistorted crystal, they are (110) layers. The moments within atomic spheres, whose radii are about 0.4 of each atom's shortest bond and so grow with it, are Eu ±7.25 μB.", "This is the lowest state found from five collinear starts. On the structure relaxed from parallel spins, rougher runs with fewer k-points give the states these energies in meV per Eu, by the share of Eu–Eu pairs that are opposed: this order (1/4 at 3.89 Å and 1/3 at 4.49 Å), −29; parallel, 0; half at 3.89 Å and 2/3 at 4.49 Å, +10.2; half at 3.89 Å and all at 4.49 Å, +18.6; all at 3.89 Å and none at 4.49 Å, +38. With each relaxed and with the full k-points, this state lies 37 meV per Eu below parallel spins.", "By our own fit to the orders' energies, the couplings compete. So a non-collinear order, which this search leaves out, is likely to be lower.", "Band gap (BEEF-vdW): none, so it is a metal. The density of states at the Fermi level, averaged over about 0.1 eV, is 0.74 per eV per atom."]}, "run_times": {"this_calculation": ["The learned potential PET-OMat, first guess at the structure, which DFT may not use (1 atom): 11 s on 4 vCPUs (AMD EPYC).", "VASP, BEEF-vdW single point, 9 runs (spin-polarised, light settings): from 15 s (1 atom, 5×5×5 k-mesh) to 3.6 min (4 atoms, 432 k-points) on 16 vCPUs, summing to 12 min.", "The learned potential PET-OMat, finite-difference Hessian to precondition DFT's relaxation, 6 runs: from 8 s (1 atom) to 10 s (2 atoms) on 4 vCPUs (AMD EPYC), summing to 54 s.", "VASP, BEEF-vdW relaxation, 6 runs (spin-polarised): from 77 s (1 atom, 11×11×11 k-mesh, 3 steps) to 17 min (4 atoms, 576 k-points, 4 steps) on 16 vCPUs, summing to 54 min.", "VASP, BEEF-vdW single point with band energies (4 atoms, 576 k-points, bands at 128 k-points, spin-polarised): 7.7 min on 16 vCPUs (AMD EPYC).", "Together these used 20 vCPU-hours."]}}